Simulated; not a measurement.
{"property": "core-level binding energies and their shifts (XPS)", "molecule": "Mo(C6H6)2", "molecule_name": "bis(benzene)molybdenum", "structure_from": "One conformer of a single free molecule, which r²SCAN+rVV10 in our DFT code relaxed from the learned potential OrbMol's. Some such vapours are largely dimers, and some of these compounds may never have been made.", "series": ["Core levels of compounds of Mo, as free molecules, changing the ligands"], "definition": "A binding energy is the energy that takes one electron out of that atom's core shell, with the other electrons relaxed and the nuclei held, as in the main line of an X-ray photoelectron spectrum (XPS). It counts from the vacuum level. A shift is this line less the other, so that a positive one is a higher binding energy. Its initial-state part is the change in the depth of the shell's Kohn–Sham level without a hole, and its final-state part is the rest, which is negative where the hole is better screened. Satellites, multiplets and vibrations are left out.", "method": "Plane-wave PAW DFT in VASP 6.6.1, in r²SCAN, HSE06, RPBE and PBEsol, all on that one structure, with a cutoff of 450 eV, real-space projectors, Gaussian smearing of 0.05 eV and a cube 17 Å wide, with the Coulomb kernel cut off. The PAW files are Mo_sv, C and H. Each energy is the difference of two self-consistent total energies, with and without the hole (ΔSCF). The hole is spherical and has no spin, and the rest of the core is frozen. The runs have no spin. The electron leaves the molecule. With a hole the bands' fillings are held, with few or no empty bands, so VASP's warnings of too few bands and of their order are expected. The energy is minimised until a step gains under 3 meV, or for at most 40 steps (twice, if those still gain over 30), in PBEsol from the ground state's orbitals, and then in each other functional from the last one's. That aims at the state which grows out of the ground state, though where the hole pulls an empty level down, electrons can drift into it. Charges are Bader's, from critic2, and count the hole's own. They're only a rough guide to a shift, since a hole makes its atom's basin swell, and the border between two atoms of one element moves easily.", "scale": "", "known_errors": "Our lab check was on free molecules. r²SCAN missed 90 measured shifts between two gases or two atoms of one by 0.14 eV on average, or 7% of their mean size (HSE06 by 0.16 eV, RPBE by 0.21 eV and PBEsol by 0.17 eV), and by 0.8 at most, and had the right sign in 86 of the 86 of 0.2 eV or more. That met our own marks. It didn't cover all of this molecule's elements. A transition metal's own line in a compound is less sure: r²SCAN missed 6 measured shifts of Ti, Cr, Fe and Co between gases by 0.45 eV on average, or 18% (HSE06 by 0.30 eV). The scale of Mo is set in a metallic crystal, and carries over to other materials less well. On such scales r²SCAN's binding energies of gases were off from measurements by -0.1 to +0.1 eV for Sn, -1.2 to -0.3 eV for Ti, -1.1 to -0.3 eV for Cr, +0.3 to +0.4 eV for Fe and +0.2 to +0.9 eV for Co (at most 0.3%), and no other element was tested. A distance between such a line and another element's has that error too, and shifts between like compounds should be surer. On the molecules by which we chose the PAW files, r²SCAN's shifts differed on average from those of all-electron PySCF, whose whole core relaxes, by 0.17 eV for Mo (3%; 4 molecules; 0.04 eV in the final-state part alone) and 0.05 eV for C (1%; 10 molecules; 0.03 eV in the final-state part alone). A line also depends on its structure: bonds 0.02 Å shorter moved one molecule's Hf 4f by 0.22 eV.", "lines": [{"line": "Mo 3d5/2", "atom": "Mo1", "which_is": "Mo bonded to 12 C", "atoms_like_it_with_itself": 1, "bond_lengths_ang": {"C": "2.28 to 2.28"}, "binding_energy_eV": {"r²SCAN": 232.42, "HSE06": 232.52, "RPBE": 232.45, "PBEsol": 232.56}, "shifts": [{"from": "free Mo(CO)6's Mo bonded to 6 C", "eV": {"r²SCAN": -2.42, "HSE06": -2.33, "RPBE": -2.26, "PBEsol": -2.23}, "initial-state_part_in_r²SCAN_eV": -2.19, "final-state_part_in_r²SCAN_eV": -0.23}], "in_r²SCAN": {"bader_charge_without_and_with_the_hole_e": [0.99, 0.83]}}, {"line": "C 1s", "atom": "C2", "which_is": "C bonded to H, 2 C and Mo", "atoms_like_it_with_itself": 12, "bond_lengths_ang": {"H": [1.08], "C": [1.42, 1.42], "Mo": [2.28]}, "binding_energy_eV": {"r²SCAN": 289.95, "HSE06": 290.0, "RPBE": 289.88, "PBEsol": 290.08}, "shifts": [{"from": "free CH4's C bonded to 4 H", "eV": {"r²SCAN": -0.89, "HSE06": -0.84, "RPBE": -0.96, "PBEsol": -0.76}, "initial-state_part_in_r²SCAN_eV": 0.98, "final-state_part_in_r²SCAN_eV": -1.87}], "in_r²SCAN": {"bader_charge_without_and_with_the_hole_e": [-0.17, -1.26]}}], "agreement_of_the_functionals": {"shifts_whose_sign_they_agree_on": 2, "shifts_whose_sign_they_disagree_on": 0, "their_mean_span": "0.20 eV, or 12% of the shifts' mean size"}, "structure": {"about": "In Å. The atoms with lines are numbered.", "atoms": ["Mo1 0.00 0.00 0.00", "C2 1.09 -0.91 1.78", "C 0.24 1.42 -1.76", "C -1.08 0.92 -1.78", "C -1.30 -0.48 -1.80", "C -0.20 -1.37 -1.81", "C 1.12 -0.87 -1.78", "C 1.34 0.53 -1.76", "H 0.41 2.49 -1.73", "H -1.92 1.60 -1.77", "H -2.32 -0.87 -1.81", "H -0.38 -2.44 -1.81", "H 1.96 -1.55 -1.77", "H 2.35 0.92 -1.73", "C 1.30 0.49 1.80", "C 0.19 1.38 1.80", "C -1.13 0.86 1.78", "C -1.34 -0.54 1.76", "C -0.23 -1.42 1.76", "H 1.94 -1.58 1.77", "H 2.31 0.89 1.81", "H 0.35 2.45 1.81", "H -1.98 1.53 1.77", "H -2.35 -0.94 1.73", "H -0.39 -2.50 1.73"]}, "run_times": ["the ground state of a molecule in VASP, in PBEsol and then RPBE and then r²SCAN and then HSE06 (25 atoms): 274 s on 16 vCPUs (Intel Xeon).", "a core hole of a molecule in VASP, in PBEsol and then RPBE and then r²SCAN and then HSE06, 2 runs (25 atoms): 197 to 272 s each on 16 vCPUs (AMD EPYC, Intel Xeon)."]}